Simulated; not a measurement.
{"formula": "LaCoN3", "space_group": "C2/m", "property": "effective masses", "method": {"name": "r²SCAN without spin–orbit coupling or phonons, as the bare bands' conductivity masses, averaged over each edge's carriers at 300 K", "program": "The DFT code and BoltzTraP2 26.3.1"}, "notes": ["A carrier's mass is the harmonic mean over directions.", "The distance to the next band is the least at one k-point, among the states within 0.1 eV of the edge.", "Coordinates of k are in the reciprocal axes of the conventional cell.", "The remaining notes are on the crystal's structure and ground state.", "r²SCAN puts the magnetic metals Cr, Fe and Co too low in energy beside many of their compounds, so this crystal's energy above the hull may be too high."], "caution": "Some of these results are doubtful; see the notes after them.", "values": {"electron_mass_mₑ": 1.9, "electron_masses_by_direction_mₑ": {"along b": 1.5, "at 3° from the normal to the ab plane": 1.7, "at 3° from a": 3.0}, "electron_density_of_states_mass_mₑ": 5.1, "effective_density_of_conduction_states_at_300_K_per_cm3": 2.9e+20, "conduction_bottom_at": "zone-boundary point k = (0.5, 0.5, 0)", "distance_to_the_next_conduction_band_eV": 0.07, "hole_mass_mₑ": 3.1, "hole_masses_by_direction_mₑ": {"along a": 1.2, "along b": 13, "normal to the ab plane": 23}, "hole_density_of_states_mass_mₑ": 9.6, "effective_density_of_valence_states_at_300_K_per_cm3": 7.5e+20, "valence_top_at": "near k = (1, 0.23, −0.48)", "distance_to_the_next_valence_band_eV": 0.45}, "structure": {"cell": {"a": 10.707, "b": 4.047, "c": 7.445, "beta": 103.04}, "sites": [["La", "4i", 0.1645, 0, 0.2996], ["Co", "4i", 0.4587, 0, 0.3457], ["N", "4i", 0.3506, 0, 0.9617], ["N", "4i", 0.3669, 0, 0.5266], ["N", "4i", 0.3943, 0, 0.1207]], "relaxed_in": "r²SCAN", "starting_structure": "a calculated one from the Materials Project"}, "ground_state": {"method": "r²SCAN", "program": "dft", "energy_above_hull_meV_per_atom": 36, "magnetic_order": "none"}, "notes_on_the_results": {"notes": ["HSE06 puts the valence top at zone-boundary point k = (0, 0, 0.5), so the holes' masses may differ from these.", "The gap of these bands, 0.68 eV, is well under HSE06's with spin–orbit coupling, 1.36, but HSE06 can overstate the gaps of such compounds, so either may be the nearer.", "The remaining notes are on the crystal's structure and ground state.", "At its size, the gap in r²SCAN is typically 20 to 40% too narrow, by our tests, and can be under half the real one."], "on_the_method": {"known_error": "We have no test on bands as narrow as its holes', whose masses depend strongly on the functional, and whose real carriers often hop as small polarons."}}, "run_times": {"this_property": ["r²SCAN single point with band energies, 5 runs (10 atoms, 162 k-points): from 7 s (bands at 102 k-points) to 14 s (bands at 320 k-points) on 16 vCPUs (AMD EPYC), summing to 50 s.", "r²SCAN single point with band energies (10 atoms, 162 k-points, bands at 1 k-point): 11 s on 4 vCPUs (AMD EPYC).", "BoltzTraP2, band interpolation and Boltzmann transport (10 atoms, 5 bands, 616 irreducible k-points): 12 s on 4 vCPUs (AMD EPYC).", "Together these used 15 vCPU-minutes."]}}